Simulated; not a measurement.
{"formula": "Ga2TeSe2", "space_group": "I4_1md", "property": "point defect", "of": {"defect": "F on Te's site"}, "method": {"name": "DD-RSH-CAM supercell at one k-point, with the atoms held where r²SCAN+rVV10 left them after a search in PBEsol, and corrected for its size", "program": "VASP 6.6.1, with our DFT code for the band gap and the permittivities, and pydefect 0.10.1 for the correction", "known_error": "Seventeen donors' levels were 0.19 eV from measured ones on average, but the six deeper than 0.1 eV were 0.4 off and the worst 1.7."}, "notes": ["Charges from +1 to −1 were calculated, in a supercell of 50 atoms whose images lie 10.7 Å apart. There, at one mean-value k-point, away from Γ, VASP relaxed ten defect structures with PBEsol, and then, with r²SCAN+rVV10, the best at each charge that the defect held. A relaxation stops, often at its first step in the second functional, once it is predicted to gain under 4 meV more in the first or 8 meV in the second, and that gain is counted. One that runs out of steps may have up to 50 meV left. The size correction (after Kumagai and Oba) uses a static permittivity of 7.8 to 9.5 by axis.", "Only the nearest neighbours are listed, so longer bonds may be left out.", "The remaining notes are on the crystal's structure and ground state.", "The gap in r²SCAN+rVV10 is typically 20 to 30% too narrow, by our tests.", "With spin–orbit coupling a gap in r²SCAN+rVV10 is usually too narrow, so it needn't be nearer the real one than the gap without."], "caution": "Some of these results are doubtful; see the notes after them.", "structure": {"cell": {"a": 7.279, "c": 10.672}, "sites": [["Ga", "8b", 0, 0.2252, 0], ["Te", "4a", 0, 0, 0.5994], ["Se", "8b", 0, 0.2497, 0.2256]], "relaxed_in": "r²SCAN+rVV10", "starting_structure": "a calculated one from the Materials Project"}, "values": {"host_band_gap_eV": 2.95, "stable_charges": [1, 0, -1], "transition_levels": [{"charges": "+1/0", "above_valence_band_eV": 1.5, "below_conduction_band_eV": 1.45}, {"charges": "0/-1", "above_valence_band_eV": 1.63, "below_conduction_band_eV": 1.32}]}, "ground_state": {"method": "r²SCAN+rVV10", "program": "our DFT code", "energy_above_hull_meV_per_atom": 0, "magnetic_order": "none"}, "notes_on_the_results": {"notes": ["VASP then ran DD-RSH-CAM on three of the defect's structures and on the perfect cell, with the atoms held. Those are the states that were stable in r²SCAN or might become so, and the hybrid hasn't tested any other charge. The valence-band top is the perfect cell's highest level, moved by r²SCAN's step from its k-point to the true top, and the gap of 3.0 eV is DD-RSH-CAM's by our DFT code. These values leave out spin–orbit coupling, which narrows the ground state's gap by 0.17 eV. DD-RSH-CAM's share of exact exchange falls from 100% at short range to 16% at long range, which is the inverse of the crystal's electronic permittivity, and is half way between at 0.4 Å.", "As the Fermi level rises through the gap, the defect's charge goes from +1 to 0, then −1. (+1/0) lies 1.50 eV above the valence-band top and 1.45 eV below the conduction-band bottom. (0/−1) lies 1.63 eV above the valence-band top and 1.32 eV below the conduction-band bottom.", "Counting from the valence-band top, the study from r²SCAN+rVV10's energies, in HSE06's gap of 2.5 eV, has (+1/0) at 1.09 eV; (0/−1) at 1.31 eV. That puts (+1/0) 1.44 eV and (0/−1) 1.22 eV below HSE06's conduction-band bottom.", "At a charge of +1, it has 2 Ga at 2.01 Å, where Te had 2 Ga at 2.57 Å, and lies 1.2 Å off the site. At a charge of 0, with one unpaired electron and 51% of the atoms' spin on one Ga, it has 2 Ga at 1.84 to 2.43 Å, where Te had 2 Ga at 2.57 Å, and lies 1.2 Å off the site. At a charge of −1, it has 2 Ga at 1.81 to 2.48 Å, where Te had 2 Ga at 2.57 Å, and lies 1.2 Å off the site, and one Ga atom has moved 0.8 Å towards the defect's site.", "At a charge of −1, DD-RSH-CAM leaves a force of 1.0 eV/Å, net of any in the perfect cell, on an atom, so that state might gain up to some tenths of an eV by relaxing.", "The charge 0 is stable by only 0.06 eV, which is within this method's error, so it may not be stable at all."]}, "run_times": {"this_property": ["Our DFT code, r²SCAN DFPT permittivity and Born charges with their ground state (10 atoms, 75 k-points, further k-points of its own for the field's response): 41 s on 4 vCPUs (AMD EPYC 9R45).", "Our DFT code, RPA@r²SCAN dielectric matrix at one q-point with its ground state (10 atoms, 4 k-points, 1,179 empty bands, 150 eV screening cutoff): 41 s on 16 vCPUs (Intel Xeon).", "Our DFT code, DD-RSH-CAM single point (10 atoms, 75 k-points): 78 s on 16 vCPUs (AMD EPYC).", "Our DFT code, DD-RSH-CAM's screened stand-in single point with band energies (10 atoms, 75 k-points, bands at 1 k-point): 85 s on 16 vCPUs (AMD EPYC).", "Our DFT code, r²SCAN single point, 2 runs (10 atoms): 11 s (75 k-points) and 16 s (5×5×5 k-mesh) on 4 vCPUs (Intel Xeon 6975P-C).", "Our DFT code, r²SCAN single point with band energies, 3 runs (10 atoms, 75 k-points): from 13 s (bands at 4 k-points) to 23 s (bands at 43 k-points) on 4 vCPUs, summing to 56 s.", "Our DFT code, HSE06 single point with band energies (10 atoms, 75 k-points, bands at 1 k-point): 83 s on 16 vCPUs (AMD EPYC).", "Our DFT code, r²SCAN DFPT Γ-point phonons, permittivity and Born charges with their ground state (10 atoms, 75 k-points, further k-points of its own for the field's response): 49 s on 16 vCPUs (AMD EPYC).", "pydefect, finite-size charge corrections, 11 runs: 2 to 3 s each on 4 vCPUs, summing to 26 s.", "Its runs, timed or not, include those on the perfect crystal, and the semilocal search for the defect's structures."]}}